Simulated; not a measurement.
{"formula": "Ba2NdWO6", "space_group": "C2/m", "property": "refractive index and optical absorption", "method": {"name": "r²SCAN+U by independent particles, moved to HSE06's gap, without excitons, local fields, phonons or spin–orbit coupling", "program": "our DFT code", "known_error": "We have no test on magnets or with 4f electrons held in the core, and in our tests on 54 other crystals with direct gaps over 1.2 eV, it missed the refractive index measured below the gap by 3% on average."}, "notes": ["Spin–orbit coupling, which is left out, may change the gap and this spectrum.", "Spin–orbit coupling, which is left out, may lower the onsets.", "The onsets share the error of HSE06's gap. In our one test on a magnet of a 4d or 5d metal HSE06's gap was about 2 eV wider than the measured one, and in 44 magnetic insulators of 3d metals it missed by 0.7 eV on average.", "The remaining notes are on the crystal's structure and ground state.", "Nd is calculated as trivalent, with its 4f electrons held in the core, so their moment and levels are left out. Its PAW file is pslibrary's, regenerated with an added f projector that was set by agreement with VASP.", "VASP's runs for spin–orbit coupling didn't start from the ground state's filling of the orbitals, and with a U they may have ended in others.", "The gap in r²SCAN+U may be too narrow, but a U on Mo or W can also open a gap in a crystal that is really a metal.", "The ground state's values with spin–orbit coupling are our DFT code's without it, plus the changes that VASP finds in r²SCAN+U, since our DFT code can't add it with our PAW files that hold 4f electrons in the core.", "The magnetic orders were compared without spin–orbit coupling, which is strong on W, and can change which is lowest.", "r²SCAN+U can choose the wrong magnetic order, or give one to a crystal that really has none.", "A U can give moments to a compound with one d electron that really has none, as it does the metal SrVO₃, and VO₂, whose ions really pair."], "caution": "Some of these results are doubtful; see the notes after them.", "values": {"refractive_index_at_long_wavelengths": 2.19, "electronic_permittivity": 4.81, "refractive_index_at_589_nm": 2.32, "refractive_index_at_589_nm_by_polarisation": {"nearly perpendicular to the bc plane": 2.24, "at 41° from b": 2.36, "at 42° from c": 2.37}, "birefringence_at_long_wavelengths": 0.037, "birefringence_at_589_nm": 0.131, "abbe_number": null, "onset_of_direct_absorption_at_1_per_μm_eV": 2.5, "onset_above_band_gap_eV": 1.63, "onset_of_direct_absorption_at_10_per_μm_eV": 2.6, "direct_absorption_at_589_nm_per_μm": 0.27, "efficiency_of_an_ideal_solar_cell_0.5_μm_thick_by_direct_absorption_percent": 6.7}, "structure": {"cell": {"a": 10.381, "b": 6.091, "c": 6.127, "beta": 125.68}, "sites": [["Ba", "4i", 0.2481, 0, 0.7408], ["Nd", "2a", 0, 0, 0], ["W", "2d", 0, 0.5, 0.5], ["O", "4i", 0.2766, 0, 0.2173], ["O", "8j", 0.0327, 0.2661, 0.3023]], "relaxed_in": "r²SCAN+U (U = 3 eV on W)", "starting_structure": "a calculated one from the Alexandria database"}, "ground_state": {"method": "r²SCAN+U", "program": "our DFT code", "energy_above_hull_meV_per_atom": 17, "magnetic_order_without_4f_moments": "antiferromagnetic"}, "notes_on_the_results": {"notes": ["Every transition is moved down by 0.12 eV, which makes the least direct gap 0.99 eV, as in HSE06. The band gap in HSE06 is 0.87 eV, and without phonons nothing is absorbed between the two.", "The transition across r²SCAN+U's least direct gap is forbidden or nearly so: its Kane energy 2|p|²/m is under 0.01 eV. No transition at that point up to 3.0 eV higher has a mean Kane energy of 1 eV.", "Direct absorption that is under 1 per μm, but can still matter in a thick piece, begins at the least direct gap of 0.99 eV.", "Some polarisation reaches 1 per μm at 2.40 eV, but from 2.95 to 3.28 eV none does, and only at 3.51 eV do they all. The first polarisation lies at 20° from c and the last perpendicular to the bc plane, 87° apart. In between, the strongest absorption falls back to 0.06 per μm, at 3.06 eV.", "Up to 8 eV, the mean ε₂, smoothed by 0.1 eV, has peaks of 2.0 at 2.7 eV, 4.2 at 5.5 eV and 5.2 at 6.7 eV.", "Light of 589 nm lies above the direct gap, so the index there is the real part of a complex one, which we haven't tested and which can change fast with the wavelength. The mean index rises by 0.4096 from 656 to 486 nm, for an Abbe number of 3.2, which doesn't count, since the crystal absorbs at or near those wavelengths.", "Sunlight (AM1.5G) offers 52.1 mA/cm² above the band gap of 0.87 eV, of which a film 500 nm thick on a mirror, with no reflection at its front, absorbs 13.2 by direct transitions. With only the radiative loss of a perfect absorber with that gap, a film's efficiency would be 6.7%.", "In a magnet one shift for all transitions is crude, and those within an ion's own shell, which colour many such crystals, are missing. Its magnetic order, with its orbitals, has less symmetry than the given structure, and so adds to any difference between polarisations. Domains, or warmth, would average that part out. If p, d or f levels of W form a band edge, spin–orbit coupling mixes them, which can brighten a weak or forbidden transition, though not one that parity forbids, and can shrink the spread between polarisations. The 4f electrons of Nd are held in the core, so every transition from or to them is missing, and the real crystal can absorb light below these onsets.", "A weaker band lies below the main absorption, and the onset at 1 per μm may be either's.", "HSE06 can hold up moments and open a false gap in a compound of a 4d or 5d metal that is really a metal, as many ruthenates and molybdates are.", "The remaining notes are on the crystal's structure and ground state.", "The lowest calculated mixture of competing phases rests on the fitted energy of W, with which that metal's compounds are usually off by 0.1 eV for each of its atoms, and seldom by over 0.3. Alloys and other metal-rich compounds of W are left out in r²SCAN+U, and one of them might lower the mixture."]}, "run_times": {"this_property": ["Our DFT code, HSE06 single point with band energies, 2 runs (20 atoms, 24 k-points, bands at 5 k-points, spin-polarised): 8.6 to 8.9 min each on 16 vCPUs (Intel Xeon).", "Our DFT code, PBEsol+U single point, 2 runs (20 atoms, 8 k-points, spin-polarised): 19 to 25 s each on 4 vCPUs (Intel Xeon).", "Our DFT code, PBEsol+U search for the lowest filling of the orbitals (20 atoms, 8 k-points, spin-polarised, light settings): 94 s on 4 vCPUs (Intel Xeon).", "Our DFT code, r²SCAN+U single point with independent-particle optics (20 atoms, 108 k-points, 186 bands, k·p interpolation between the k-points, spin-polarised): 2.6 min on 16 vCPUs (Intel Xeon).", "Our DFT code, r²SCAN+U single point with independent-particle optics (20 atoms, 108 k-points, 1 k-point for the optics, 67 empty bands, spin-polarised): 1.7 min on 16 vCPUs (Intel Xeon).", "Together these used 6.0 vCPU-hours."]}}